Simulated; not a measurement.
{"step": "Rh(acac)(CO)2* → Rh(acac)(CO)* + CO*", "abbreviations": {"acac": "acetylacetonate, C5H7O2"}, "face": "Rh(111)", "about": "Part of a network of reactions for the thermal atomic layer deposition of Rh on itself. The slab was cut from the crystal at rev-vdW-DF2's lattice (a = 3.811 Å), and is 6.6 Å thick, with its lowest 50% of atoms held. In rev-vdW-DF2's tests of this slab with Cl, CO and an adatom, a finer k-mesh than the energies' moved an energy of adsorption by up to 0.01 eV (0.6%), a wider cell (where the site was the same) by 0.04 eV (2.1%), and more held layers by 0.06 eV (3.0%), where the percentages are of those energies' mean size. The clean slab has no moment in rev-vdW-DF2, but r²SCAN+rVV10 has a magnetic state that is 3 meV an atom lower, which isn't used.", "method": "Plane-wave PAW DFT in our DFT code. rev-vdW-DF2 made the structures and vibrations, from starts that learned potentials proposed, and r²SCAN+rVV10, optB88-vdW and RPBE are single points on those structures. optB88-vdW is close kin to rev-vdW-DF2, so their agreement shows little, and RPBE has no dispersion, so it binds large fragments too weakly. A star marks what is adsorbed. Each fragment is alone in its cell on a clean face, where a film that grows is crowded and rough. Energies are electronic, with no zero-point energy unless they say so. The slab is Rh100, with its lowest 50 atoms held, in a cell of 1.57 nm² by 25 Å, with a dipole correction. Its k-mesh is 2×2 shifted for structures and 3×3 for energies, which are extrapolated from a Gaussian smearing of 0.2 eV. Each energy had a search for lower electronic states. rev-vdW-DF2's also tested for a magnet, and the other methods have spin only where it found one. Wavenumbers are with the slab held still, so by the reduced mass the stretch of a bond to one of its atoms is too low, by up to about half where that atom is much the lighter. Reactants and products are each at their lowest found, and apart, from runs that aren't among those timed here. For a metal complex that any cycle doses, a whole silane, H2, O2, O3 and N2O, that is only among the forms in which it lands from the gas. Free molecules and solids were relaxed in rev-vdW-DF2 too, in cells and meshes of their own, and each method has one cutoff for them and the slab. Atoms count as bonded within 1.22 times the sum of their covalent radii plus 0.1 Å, and hollows of different stacking aren't told apart.", "search": "The learned potential PET-MAD began 18 scans and 40 guesses with the bonds half made, and refined the lowest, which it also tried at 24 other places. Another learned potential climbed from 32 copies of the lowest tops. DFT tried 4 of the lowest paths, and a lower one may exist. Moves between sites and conformers are taken to be faster than the step. One calculator jumped between all these structures, which is the likely cause of any warning on its trajectory's energy.", "known_errors": ["Against 15 barriers of small molecules on Ru, Rh, Ir and NiAl, derived from measurements (three are those of functionals that match molecular beams, one of them RPBE), the mean absolute error was 0.41 eV (46% of the mean size) in rev-vdW-DF2, 0.50 (55%) in r²SCAN+rVV10, 0.35 (39%) in optB88-vdW and 0.16 (18%) in RPBE. On average rev-vdW-DF2 put the 7 from the gas 0.56 eV (77%) too low, the 5 splittings on the surface 0.29 eV (31%) too low and the 3 recombinations 0.28 eV (22%) too high. In rev-vdW-DF2, 29 differences between them of over 0.2 eV (0.87 on average) were 58% off, and 86% had the right sign. So rev-vdW-DF2 missed our pass mark (0.2 eV and 25%, with differences under 50% off and 85% right in sign). RPBE met it. Trends between faces are barely tested. No measured case had a halogen, a precursor or a large ligand, or was on Mo or a silicide.", "In all 26 whole reactions that were checked against tabulated enthalpies (of metal halides, carbonyls and RuO₄), all four methods put the way from the gaseous precursor to the film too far uphill, by a mean 1.6 to 1.9 eV a molecule (47% to 57% of the mean size). Their spread doesn't show this error, and how it's shared among the steps is unknown.", "A random 162 steps were searched again on PET-MAD alone, about three times as hard and from another seed. In rev-vdW-DF2 its top was over 0.1 eV lower (about 14% of a typical barrier) in 24, and that much higher in 11. Only 10 of the lower ones were converged saddles that lead to the products, and those were at most 0.5 eV lower.", "As a test of the program alone, VASP made r²SCAN+rVV10 single points on the same structures for 1099 steps of smaller fragments without spin. Its barriers differed from our DFT code's by a mean 0.004 eV (0.6% of their mean size), and by at most 0.03."], "outcome": "The top is a saddle that was converged on DFT's forces, with a negative curvature along its mode. DFT relaxations from its two sides gave the structures before and after it. Those could stop at 0.05 eV/Å, so either may be a shelf and no true minimum.", "top_above_the_reactants_eV": {"rev-vdW-DF2": 0.24, "r²SCAN+rVV10": 0.23, "optB88-vdW": 0.25, "RPBE": 0.24, "range": "0.02 eV, 8% of their mean size (0.02 eV without RPBE)"}, "top_above_the_free_molecule_eV": {"rev-vdW-DF2": -3.03, "r²SCAN+rVV10": -3.71, "optB88-vdW": -3.02, "RPBE": -0.44, "range": "3.27 eV, 128% of their mean size (0.69 eV without RPBE)", "signs": "agree"}, "reaction_energy_eV": {"rev-vdW-DF2": -0.12, "r²SCAN+rVV10": -0.1, "optB88-vdW": -0.08, "RPBE": -0.17, "range": "0.09 eV, 77% of their mean size (0.04 eV without RPBE)", "signs": "agree"}, "rates": {"about": "By transition-state theory, at kT/h over the highest in free energy of the top and the two sides, with no tunnelling, diffusion or count of equivalent paths. Where two fragments meet, a constant is per site, and is to be multiplied by both coverages. The adsorbate's atoms vibrate harmonically on a rigid slab, with imaginary modes and those under 50 cm⁻¹ raised to that, which understates the entropy of what is loosely bound.", "°C": [200, 300, 400], "forward": {"rev-vdW-DF2_zero_point_change_to_the_top_eV": -0.02, "rev-vdW-DF2_prefactor_over_the_top_at_300_°C_per_s": "8.7e+12", "log10_rate_constant_per_s": {"rev-vdW-DF2": [10.6, 11.0, 11.3], "r²SCAN+rVV10": [10.6, 11.1, 11.4], "optB88-vdW": [10.5, 10.9, 11.3], "RPBE": [10.6, 11.0, 11.3], "range": [0.1, 0.2, 0.1], "range_without_RPBE": [0.1, 0.2, 0.1]}}, "backward": {"rev-vdW-DF2_zero_point_change_to_the_top_eV": 0.0, "rev-vdW-DF2_prefactor_over_the_top_at_300_°C_per_s": "6.9e+12", "log10_rate_constant_per_s": {"rev-vdW-DF2": [9.0, 9.7, 10.2], "r²SCAN+rVV10": [9.3, 9.9, 10.3], "optB88-vdW": [9.3, 9.9, 10.4], "RPBE": [8.5, 9.3, 9.8], "range": [0.8, 0.6, 0.6], "range_without_RPBE": [0.3, 0.2, 0.2]}}, "from_the_gas": {"about": "Of an ideal gas that is trapped at every collision, and then either leaves or takes this step, on 15 sites a nm².", "collisions_per_site_and_s_at_10_Pa": [5000.0, 4600.0, 4200.0], "log10_chance_per_collision": {"rev-vdW-DF2": [0.0, 0.0, 0.0], "r²SCAN+rVV10": [0.0, 0.0, 0.0], "optB88-vdW": [0.0, 0.0, 0.0], "RPBE": [-1.8, -2.6, -3.1], "range": [1.8, 2.6, 3.1], "range_without_RPBE": [0.0, 0.0, 0.0]}}}, "in_rev-vdW-DF2": {"apart": {"Rh(acac)(CO)2*": "Rh to 3 Rh; C to 1 Rh (×4); O to 1 Rh", "Rh(acac)(CO)*": "Rh to 3 Rh; C to 1 Rh (×3); O to 1 Rh", "CO*": "C to 3 Rh"}, "along_the_path": {"before": {"eV_against_the_top_on_the_structures_mesh": -0.24, "parting_Rh1–C18_Å": 2.04, "bonded": "Rh to 3 Rh; C to 1 Rh (×4); O to 1 Rh"}, "top": {"eV_against_the_top_on_the_structures_mesh": 0.0, "parting_Rh1–C18_Å": 2.66, "bonded": "Rh to 3 Rh; C to 1 Rh (×4); O to 1 Rh"}, "after": {"eV_against_the_top_on_the_structures_mesh": -0.29, "parting_Rh1–C18_Å": 3.26, "bonded": "Rh to 3 Rh; C to 1 Rh (×3); O to 1 Rh; C to 3 Rh"}}, "at_the_top": {"bonds_to_the_slab_Å": {"Rh1–Rh(s)": [2.45, 2.63, 2.76], "C6–Rh(s)": [2.29], "O7–Rh(s)": [2.23], "C8–Rh(s)": [2.21], "C16–Rh(s)": [2.0], "C18–Rh(s)": [1.87]}, "own_bonds_Å": {"C2–C6": 1.51, "Rh1–O7": 2.14, "C6–O7": 1.34, "C6–C8": 1.44, "C8–C10": 1.46, "C10–C11": 1.51, "Rh1–O15": 2.06, "C10–O15": 1.27, "Rh1–C16": 2.0, "C16–O17": 1.18, "C18–O19": 1.17}, "bader_charge_e": -0.44, "bader_charges_e": {"Rh1": 0.6, "C2": 0.01, "C6": 0.56, "O7": -1.03, "C8": -0.1, "C10": 0.79, "C11": 0.01, "O15": -1.06, "C16": 0.83, "O17": -1.08, "C18": 0.86, "O19": -1.09}, "work_function_eV": {"clean": 5.42, "with_it": 5.0}, "d_band_centre_of_the_bonded_atoms_when_clean_eV": -1.77, "largest_move_of_a_slab_atom_Å": 0.25, "wavenumbers_cm-1": "197i 43 50 63 84 89 102 136 141 158 168 196 208 214 222 230 247 259 296 349 385 389 412 426 433 456 475 551 578 646 815 856 894 965 980 987 998 1135 1186 1259 1337 1342 1376 1390 1404 1417 1421 1474 1811 1893 2856 2931 2932 2997 3023 3031 3043", "structure_Å": "Rh1 0.00 0.00 2.08; C2 4.20 1.01 2.89; H3 5.14 0.44 2.87; H4 3.95 1.26 3.93; H5 4.35 1.97 2.36; C6 3.05 0.23 2.30; O7 1.92 0.95 2.19; C8 3.08 -1.21 2.38; H9 4.05 -1.63 2.65; C10 1.98 -2.04 2.86; C11 2.31 -3.40 3.40; H12 2.53 -3.31 4.47; H13 3.20 -3.83 2.90; H14 1.45 -4.08 3.28; O15 0.79 -1.64 3.05; C16 -1.85 -0.73 2.24; O17 -2.55 -1.02 3.15; C18 -0.84 2.51 1.81; O19 -0.94 2.93 2.89; Rh(s) 0.76 -0.76 -0.12; Rh(s) -0.63 1.68 0.15; Rh(s) -1.93 -0.71 0.24; Rh(s) 3.43 -0.71 0.25; Rh(s) 2.10 1.63 0.07"}}, "notes": ["Whatever has over nine atoms other than H is in a wider cell than the rest. Each energy is taken against its own cell's clean slab."], "run_times": ["a search for a fragment's poses with the learned potential PET-MAD (119 atoms): 940 s on 16 vCPUs (AMD EPYC).", "a search for a step's saddles with the learned potential PET-MAD (119 atoms): 701 s on 16 vCPUs (AMD EPYC).", "rev-vdW-DF2 search for a saddle and its ends in our DFT code, with the learned potential PET-MAD choosing the steps, 2 runs (119 atoms): 819 to 1,405 s each on 16 vCPUs (AMD EPYC).", "rev-vdW-DF2 relaxation of a slab in our DFT code (100 atoms): 59 s on 16 vCPUs (AMD EPYC).", "rev-vdW-DF2 single point on a slab in our DFT code, with a search for lower electronic states, 3 runs (100 to 119 atoms): 37 to 838 s each on 16 vCPUs (AMD EPYC).", "r²SCAN+rVV10 single point on a slab in our DFT code, with a search for lower electronic states, 2 runs (100 to 119 atoms): 352 to 405 s each on 16 vCPUs (AMD EPYC).", "optB88-vdW single point on a slab in our DFT code, with a search for lower electronic states, 2 runs (100 to 119 atoms): 75 to 103 s each on 16 vCPUs (AMD EPYC).", "RPBE single point on a slab in our DFT code, with a search for lower electronic states, 2 runs (100 to 119 atoms): 57 to 83 s each on 16 vCPUs (AMD EPYC).", "searches for saddles and their ends with a learned potential, and not DFT (119 atoms): 24 s on one shared H100.", "rev-vdW-DF2 force constants of an adsorbate by finite differences in our DFT code, 4 runs (119 atoms): 735 to 1,018 s each on 16 vCPUs (AMD EPYC)."]}